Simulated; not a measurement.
{"step": "Al(CH3)3Cl* + MoO2Cl* → Al(CH3)2Cl* + MoO2(CH3)Cl*", "face": "Mo(110)", "about": "Part of a network of reactions for the thermal atomic layer deposition of Mo on itself. The slab was cut from the crystal at rev-vdW-DF2's lattice (a = 3.149 Å), and is 6.7 Å thick, with its lowest 50% of atoms held. In rev-vdW-DF2's tests of this slab with Cl, CO and an adatom, a finer k-mesh than the energies' moved an energy of adsorption by up to 0.03 eV (1.5%), a wider cell (where the site was the same) by 0.02 eV (0.8%), and more held layers by 0.02 eV (0.9%), where the percentages are of those energies' mean size. ", "method": "Plane-wave PAW DFT in our DFT code. rev-vdW-DF2 made the structures and vibrations, from starts that learned potentials proposed, and r²SCAN+rVV10, optB88-vdW and RPBE are single points on those structures. optB88-vdW is close kin to rev-vdW-DF2, so their agreement shows little, and RPBE has no dispersion, so it binds large fragments too weakly. A star marks what is adsorbed. Each fragment is alone in its cell on a clean face, where a film that grows is crowded and rough. Energies are electronic, with no zero-point energy unless they say so. The slab is Mo64, with its lowest 32 atoms held, in a cell of 1.12 nm² by 25 Å, with a dipole correction. Its k-mesh is 2×2 shifted for structures and 3×3 for energies, which are extrapolated from a Gaussian smearing of 0.2 eV. Each energy had a search for lower electronic states. rev-vdW-DF2's also tested for a magnet, and the other methods have spin only where it found one. Wavenumbers are with the slab held still, so by the reduced mass the stretch of a bond to one of its atoms is too low, by up to about half where that atom is much the lighter. Reactants and products are each at their lowest found, and apart, from runs that aren't among those timed here. For a metal complex that any cycle doses, a whole silane, H2, O2, O3 and N2O, that is only among the forms in which it lands from the gas. Atoms count as bonded within 1.22 times the sum of their covalent radii plus 0.1 Å, and hollows of different stacking aren't told apart.", "search": "The learned potential PET-MAD began 36 scans and 80 guesses with the bonds half made, and refined the lowest, which it also tried at 24 other places. Another learned potential climbed from 32 copies of the lowest tops. DFT tried 3 of the lowest paths, and a lower one may exist. Moves between sites and conformers are taken to be faster than the step. One calculator jumped between all these structures, which is the likely cause of any warning on its trajectory's energy.", "known_errors": ["Against 15 barriers of small molecules on Ru, Rh, Ir and NiAl, derived from measurements (three are those of functionals that match molecular beams, one of them RPBE), the mean absolute error was 0.41 eV (46% of the mean size) in rev-vdW-DF2, 0.50 (55%) in r²SCAN+rVV10, 0.35 (39%) in optB88-vdW and 0.16 (18%) in RPBE. On average rev-vdW-DF2 put the 7 from the gas 0.56 eV (77%) too low, the 5 splittings on the surface 0.29 eV (31%) too low and the 3 recombinations 0.28 eV (22%) too high. In rev-vdW-DF2, 29 differences between them of over 0.2 eV (0.87 on average) were 58% off, and 86% had the right sign. So rev-vdW-DF2 missed our pass mark (0.2 eV and 25%, with differences under 50% off and 85% right in sign). RPBE met it. Trends between faces are barely tested. No measured case had a halogen, a precursor or a large ligand, or was on Mo or a silicide.", "In all 26 whole reactions that were checked against tabulated enthalpies (of metal halides, carbonyls and RuO₄), all four methods put the way from the gaseous precursor to the film too far uphill, by a mean 1.6 to 1.9 eV a molecule (47% to 57% of the mean size). Their spread doesn't show this error, and how it's shared among the steps is unknown.", "A random 162 steps were searched again on PET-MAD alone, about three times as hard and from another seed. In rev-vdW-DF2 its top was over 0.1 eV lower (about 14% of a typical barrier) in 24, and that much higher in 11. Only 10 of the lower ones were converged saddles that lead to the products, and those were at most 0.5 eV lower.", "As a test of the program alone, VASP made r²SCAN+rVV10 single points on the same structures for 1099 steps of smaller fragments without spin. Its barriers differed from our DFT code's by a mean 0.004 eV (0.6% of their mean size), and by at most 0.03."], "outcome": "On the lowest proposed path DFT couldn't converge this step's saddle, so the barrier is only an estimate, which may be too high or too low. The top is no stationary point: DFT relaxed it with its reacting coordinates held where PET-MAD's path was highest, and with springs on any other bond within the adsorbate that was about to part. ", "reaction_energy_eV": {"rev-vdW-DF2": -0.9, "r²SCAN+rVV10": -1.06, "optB88-vdW": -0.71, "RPBE": -0.37, "range": "0.69 eV, 91% of their mean size (0.35 eV without RPBE)", "signs": "agree"}, "in_rev-vdW-DF2": {"apart": {"Al(CH3)3Cl*": "C to 1 Mo; Cl to 3 Mo", "MoO2Cl*": "Mo to 4 Mo; Cl to 1 Mo; O to 3 Mo (×2)", "Al(CH3)2Cl*": "Al to 3 Mo; Cl to 1 Mo", "MoO2(CH3)Cl*": "Mo to 4 Mo; C to 1 Mo; H to 1 Mo; Cl to 3 Mo; O to 3 Mo (×2)"}, "at_the_top": {"bonds_to_the_slab_Å": {"Al1–Mo(s)": [2.58, 2.85, 2.85], "C2–Mo(s)": [2.38, 2.41, 2.53], "H4–Mo(s)": [2.02], "C10–Mo(s)": [2.41, 2.58], "Cl14–Mo(s)": [2.62, 2.72], "Mo15–Mo(s)": [2.48, 2.51, 2.8, 2.8], "Cl16–Mo(s)": [2.68, 2.74], "O17–Mo(s)": [2.14, 2.14, 2.15], "O18–Mo(s)": [2.11, 2.13, 2.14]}, "own_bonds_Å": {"Al1–C2": 2.43, "C2–H4": 1.16, "Al1–C6": 1.98, "Al1–C10": 2.46, "C10–H13": 1.18, "Al1–Cl14": 2.41, "C10–Mo15": 2.64, "H13–Mo15": 1.91, "Mo15–Cl16": 2.52, "Mo15–O17": 2.24, "Mo15–O18": 2.23}, "bader_charge_e": -3.03, "bader_charges_e": {"Al1": 1.69, "C2": -0.63, "C6": -0.7, "C10": -0.56, "Cl14": -0.74, "Mo15": 0.74, "Cl16": -0.6, "O17": -1.12, "O18": -1.11}, "work_function_eV": {"clean": 4.84, "with_it": 4.06}, "d_band_centre_of_the_bonded_atoms_when_clean_eV": -0.21, "largest_move_of_a_slab_atom_Å": 0.17, "wavenumbers_cm-1": "264i 46 66 93 107 112 120 134 147 149 162 164 198 203 213 230 237 242 270 292 298 310 323 333 343 366 439 445 450 532 554 614 659 671 761 822 1126 1190 1234 1291 1292 1403 1407 1452 1522 2105 2298 2630 2858 2901 2923 2935 2995 3010"}}, "notes": ["Past the top further bonds part, to give Al(CH3)2* + MoO2(CH3)Cl* + Cl*, so the path doesn't end at the equation's products, and any backward rate follows only from detailed balance."], "doubts": ["Some of these results are doubtful; see the notes after them."], "notes_on_the_results": {"doubts": ["Al(CH3)3Cl* has a pose 1.23 eV lower in rev-vdW-DF2 that counts as broken, though its Al–C distance is only 2.76 Å, so its energy depends on where a bond is taken to end.", "The minimum just before the top, with the reactants side by side, lies 0.23 eV below them apart, so the barrier from there is that much higher."]}, "run_times": ["a search for a fragment's poses with the learned potential PET-MAD (78 atoms): 819 s on 16 vCPUs (Intel Xeon).", "a search for a step's saddles with the learned potential PET-MAD (82 atoms): 2,812 s on 16 vCPUs (AMD EPYC).", "rev-vdW-DF2 search for a saddle and its ends in our DFT code, with the learned potential PET-MAD choosing the steps (82 atoms): 11,102 s on 16 vCPUs (Intel Xeon).", "rev-vdW-DF2 relaxation of a slab in our DFT code (64 atoms): 29 s on 16 vCPUs (AMD EPYC).", "rev-vdW-DF2 single point on a slab in our DFT code, with a search for lower electronic states, 3 runs (64 to 82 atoms): 20 to 1,156 s each on 16 vCPUs (AMD EPYC, Intel Xeon).", "r²SCAN+rVV10 single point on a slab in our DFT code, with a search for lower electronic states, 2 runs (64 to 82 atoms): 166 to 436 s each on 16 vCPUs (AMD EPYC, Intel Xeon).", "optB88-vdW single point on a slab in our DFT code, with a search for lower electronic states, 2 runs (64 to 82 atoms): 41 to 239 s each on 16 vCPUs (AMD EPYC, Intel Xeon).", "RPBE single point on a slab in our DFT code, with a search for lower electronic states, 2 runs (64 to 82 atoms): 45 to 61 s each on 16 vCPUs (AMD EPYC).", "searches for saddles and their ends with a learned potential, and not DFT (82 atoms): 39 s on one shared H100.", "rev-vdW-DF2 force constants of an adsorbate by finite differences in our DFT code, 3 runs (82 atoms): 505 to 1,705 s each on 16 vCPUs (AMD EPYC, Intel Xeon)."]}